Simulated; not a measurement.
{"formula": "CaYSn6", "space_group": "P4/mmm", "property": "plasma frequency and Fermi velocity", "method": {"name": "r²SCAN", "program": "The DFT code and BoltzTraP2 26.3.1", "known_error": "In our tests on 28 metals, its plasma frequencies missed the measured ones by 13% in the median and were mostly too high, most of all in the magnets Fe and FeSn, at 1.7 and 2.6 times the measured."}, "notes": ["BoltzTraP2 interpolated the bands from 4200 irreducible k-points. The sums over the Fermi surface are at 300 K, without spin–orbit coupling. The plasma frequency is Drude's, unscreened. All electrons are taken to have one mean free path λ, which isn't calculated. Correlations that make electrons heavier are left out.", "The remaining notes are on the crystal's structure and ground state.", "r²SCAN puts grey tin, the reference for Sn, about 0.1 eV per atom too far below white tin, the metal (against the real difference in Mehl et al., arXiv:2010.07168). So a metal's formation energy can be about 0.1 eV too high for each Sn atom, as our fit to measured intermetallics also finds, with a wide scatter. That changes its energy above the hull only where elemental Sn is a competing phase."], "structure": {"cell": {"a": 4.698, "c": 9.501}, "sites": [["Ca", "1a", 0, 0, 0], ["Y", "1b", 0, 0, 0.5], ["Sn", "1c", 0.5, 0.5, 0], ["Sn", "1d", 0.5, 0.5, 0.5], ["Sn", "4i", 0, 0.5, 0.2514]], "relaxed_in": "r²SCAN", "starting_structure": "a calculated one from the Alexandria database"}, "values": {"plasma_frequency_eV": 6.27, "rms_fermi_velocity_1e5_m_per_s": 9.6, "resistivity_times_mean_free_path_1e-16_ohm_m2": 12.8, "lowest_plasma_frequency_eV": 6.04, "highest_plasma_frequency_eV": 6.71, "resistivity_times_mean_free_path_along_best_axis_1e-16_ohm_m2": 11.3, "resistivity_times_mean_free_path_along_worst_axis_1e-16_ohm_m2": 13.7}, "ground_state": {"method": "r²SCAN", "program": "dft", "energy_above_hull_meV_per_atom": 59, "magnetic_order": "none"}, "notes_on_the_results": {"notes": ["The plasma frequency is 6.04 eV in the ab plane and 6.71 along c, with a root mean square of 6.27. On their own k-mesh, these sums have 0.43 states per eV and atom at the Fermi level.", "The resistivity times λ is 13.7 × 10⁻¹⁶ Ω m² in the ab plane and 11.3 along c, with a harmonic mean of 12.8."]}, "run_times": {"this_property": ["r²SCAN single point with band energies, 2 runs (8 atoms, 216 k-points): 18 s (bands at 50 k-points) and 25 s (bands at 105 k-points) on 4 vCPUs (AMD EPYC).", "r²SCAN single point with band energies, 10 runs (8 atoms, 216 k-points): from 12 s (bands at 252 k-points) to 43 s (bands at 2,100 k-points) on 16 vCPUs (AMD EPYC), summing to 4.0 min.", "BoltzTraP2, band interpolation and Boltzmann transport, 5 runs (8 atoms, 6 bands): from 6 s (50 irreducible k-points) to 23 s (1,575 irreducible k-points) on 4 vCPUs (AMD EPYC), summing to 66 s.", "BoltzTraP2, band interpolation and Boltzmann transport (8 atoms, 6 bands, 4,200 irreducible k-points): 99 s on 32 vCPUs (AMD EPYC).", "Together these used 2.1 vCPU-hours."]}}